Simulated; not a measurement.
{"formula": "ScAlO3", "space_group": "Pnma", "property": "point defect", "of": {"defect": "interstitial Al"}, "method": {"name": "HSE06 supercell at one k-point, with the atoms held where r²SCAN left them after a search in PBEsol, and corrected for its size", "program": "VASP 6.6.1, with our DFT code for the band gap and the permittivities, and pydefect 0.10.1 for the correction", "known_error": "This sort of defect wasn't checked systematically, but donors' levels deeper than 0.1 eV were 0.3 eV from measured ones on average, and anion vacancies' 0.5 eV."}, "notes": ["Charges from +3 to +1 were calculated, in a supercell of 80 atoms whose images lie 9.9 Å apart. There, at one mean-value k-point, away from Γ, VASP relaxed nine defect structures with PBEsol, and then, with r²SCAN, the best at each charge that the defect held. A relaxation stops, often at its first step in the second functional, once it is predicted to gain under 4 meV more in the first or 8 meV in the second, and that gain is counted. One that runs out of steps may have up to 50 meV left. The size correction (after Kumagai and Oba) uses a static permittivity of 16 to 20 by axis.", "Each charge's spin was chosen in PBEsol, at a k-point that splits degenerate levels, so a higher one may be the true one. Only its likeliest places were calculated, so a lower one may have been missed. Only the nearest neighbours are listed, so longer bonds may be left out.", "The remaining notes are on the crystal's structure and ground state.", "The gap in r²SCAN is typically 20 to 30% too narrow, by our tests."], "caution": "Some of these results are doubtful; see the notes after them.", "values": {"host_band_gap_eV": 6.57, "stable_charges": [3, 2, 1, 0], "further_charges_may_be_stable": true, "transition_levels": [{"charges": "+3/+2", "above_valence_band_eV": 4.77, "below_conduction_band_eV": 1.81}, {"charges": "+2/+1", "above_valence_band_eV": 5.72, "below_conduction_band_eV": 0.85}, {"charges": "+1/0", "above_valence_band_eV": null, "below_conduction_band_eV": null}]}, "structure": {"cell": {"a": 5.223, "b": 7.211, "c": 4.929}, "sites": [["Sc", "4c", 0.0695, 0.25, 0.4784], ["Al", "4a", 0, 0, 0], ["O", "4c", 0.4555, 0.25, 0.6208], ["O", "8d", 0.1947, 0.5617, 0.6915]], "relaxed_in": "r²SCAN", "starting_structure": "a measured one from the Crystallography Open Database"}, "ground_state": {"method": "r²SCAN", "program": "our DFT code", "energy_above_hull_meV_per_atom": 15, "magnetic_order": "none"}, "notes_on_the_results": {"notes": ["VASP then ran HSE06 on three of the defect's structures and on the perfect cell, with the atoms held. Those are the states that were stable in r²SCAN or might become so, and the hybrid hasn't tested any other charge. The valence-band top is the perfect cell's highest level, moved by r²SCAN's step from its k-point to the true top, and the gap of 6.6 eV is HSE06's by our DFT code.", "As the Fermi level rises through the gap, the defect's charge goes from +3 to +2, then +1, then 0. (+3/+2) lies 4.77 eV above the valence-band top and 1.81 eV below the conduction-band bottom. (+2/+1) lies 5.72 eV above the valence-band top and 0.85 eV below the conduction-band bottom. (+1/0) isn't settled: at a charge of 0, its electron might trap itself in so polar a crystal, and no distortion that would trap it was calculated. It isn't known whether the defect can turn negative.", "Counting from the valence-band top, the study from r²SCAN's energies, in the same gap, has (+3/+2) at 4.72 eV; (+2/+1) at 5.64 eV; (+1/0) not settled.", "At a charge of +3, it has 5 O at 1.68 to 2.00 Å. At a charge of +2, with one unpaired electron and 75% of the atoms' spin on one Sc, it has 4 O at 1.71 to 1.92 Å. At a charge of +1, it has 4 O at 1.76 to 1.88 Å.", "At a charge of +1, HSE06 leaves a force of 0.7 eV/Å, net of any in the perfect cell, on an atom, so that state might gain up to some tenths of an eV by relaxing.", "HSE06 often makes so wide a gap too narrow, by a few tenths of an eV or, in the widest, by over 2 eV, so levels may lie further from one edge or both than is given, and one just inside the true gap may be missed."]}, "run_times": {"this_property": ["Our DFT code, r²SCAN single point (20 atoms, 72 k-points): 7 s on 4 vCPUs (AMD EPYC).", "Our DFT code, HSE06 single point with band energies (20 atoms, 36 k-points, bands at 4 k-points): 47 s on 16 vCPUs (AMD EPYC).", "Our DFT code, r²SCAN single point with band energies (20 atoms, 96 k-points, bands at 4 k-points): 13 s on 4 vCPUs (AMD EPYC).", "Our DFT code, r²SCAN DFPT Γ-point phonons, permittivity and Born charges with their ground state (20 atoms, 72 k-points, further k-points of its own for the field's response): 28 s on 16 vCPUs (AMD EPYC).", "pydefect, finite-size charge corrections, 15 runs: 2 to 3 s each on 4 vCPUs, summing to 38 s.", "Its runs, timed or not, include those on the perfect crystal, and the semilocal search for the defect's structures."]}}